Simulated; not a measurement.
{"formula": "Cu6Zn3As4S12", "space_group": "R3", "property": "infrared spectrum", "method": {"name": "r²SCAN, from the harmonic vibrations at Γ and the Born charges", "program": "dft", "known_error": "In our tests of r²SCAN on 200 measured infrared and Raman lines of 41 crystals, half of the frequencies were within 1.6% and nine in ten within 7%, soft ones worst, but no intensity was compared with a measurement."}, "notes": ["By symmetry, the optical modes are 24A + 24E, seen in both Raman and infrared spectra.", "Only a few kinds of bond are examined in naming a mode's motion, so it may also stretch others.", "The lines are at their harmonic, transverse frequencies. Stability away from Γ wasn't calculated. Intensities are areas, averaged over directions and for a mole of the formula as it's written. A relative one has the largest as 100. Brackets give the direction of the field that is absorbed. Only the main shares of the kinetic energy are given.", "The remaining notes are on the crystal's structure and ground state.", "r²SCAN puts Cu's and Ag's filled d levels too high, so such a compound's gap is typically 0.6 to 1.1 eV too narrow, and can close."], "values": {"infrared_active_lines": 48, "strongest_line_cm-1": 253, "its_intensity_km_per_mol": 1580, "total_intensity_km_per_mol": 4928, "highest_polar_longitudinal_frequency_cm-1": 382, "lines": [{"frequency_cm-1": 67, "symmetry": "A (∥ c)", "relative_intensity": 0, "raman_active": true, "kinetic_energy": "Cu 70%, S 17%"}, {"frequency_cm-1": 69, "symmetry": "E (⊥ c)", "relative_intensity": 0, "raman_active": true, "kinetic_energy": "Cu 67%, S 17%"}, {"frequency_cm-1": 76, "symmetry": "E (⊥ c)", "relative_intensity": 0, "raman_active": true, "kinetic_energy": "Cu 48%, As 20%, S 19%"}, {"frequency_cm-1": 78, "symmetry": "A (∥ c)", "relative_intensity": 0, "raman_active": true, "kinetic_energy": "Cu 66%"}, {"frequency_cm-1": 80, "symmetry": "A (∥ c)", "relative_intensity": 0, "raman_active": true, "kinetic_energy": "Cu 50%, S 22%, Zn 16%"}, {"frequency_cm-1": 81, "symmetry": "E (⊥ c)", "relative_intensity": 0, "raman_active": true, "kinetic_energy": "Cu 46%, As 21%, S 17%"}, {"frequency_cm-1": 85, "symmetry": "A (∥ c)", "relative_intensity": 0, "raman_active": true, "kinetic_energy": "Cu 38%, Zn 33%, S 18%"}, {"frequency_cm-1": 86, "symmetry": "E (⊥ c)", "relative_intensity": 0, "raman_active": true, "kinetic_energy": "Cu 49%, Zn 18%, As 18%"}, {"frequency_cm-1": 89, "symmetry": "A (∥ c)", "relative_intensity": 0, "raman_active": true, "kinetic_energy": "Cu 56%, As 20%, S 16%"}, {"frequency_cm-1": 95, "symmetry": "E (⊥ c)", "relative_intensity": 0, "raman_active": true, "kinetic_energy": "Cu 39%, As 25%, Zn 21%"}, {"frequency_cm-1": 95, "symmetry": "A (∥ c)", "relative_intensity": 0, "raman_active": true, "kinetic_energy": "Cu 46%, As 20%, S 17%"}, {"frequency_cm-1": 100, "symmetry": "E (⊥ c)", "relative_intensity": 0, "raman_active": true, "kinetic_energy": "Cu 32%, Zn 31%, As 21%"}, {"frequency_cm-1": 102, "symmetry": "A (∥ c)", "relative_intensity": 0, "raman_active": true, "kinetic_energy": "Zn 57%, Cu 17%"}, {"frequency_cm-1": 104, "symmetry": "E (⊥ c)", "relative_intensity": 0, "raman_active": true, "kinetic_energy": "Cu 33%, Zn 30%, As 24%"}, {"frequency_cm-1": 125, "symmetry": "E (⊥ c)", "relative_intensity": 0, "raman_active": true, "kinetic_energy": "As 49%, Zn 21%, Cu 18%"}, {"frequency_cm-1": 127, "symmetry": "A (∥ c)", "relative_intensity": 0, "raman_active": true, "kinetic_energy": "As 40%, Zn 37%"}, {"frequency_cm-1": 144, "symmetry": "A (∥ c)", "relative_intensity": 0, "raman_active": true, "kinetic_energy": "Cu 36%, As 29%, Zn 22%"}, {"frequency_cm-1": 149, "symmetry": "E (⊥ c)", "relative_intensity": 0, "raman_active": true, "kinetic_energy": "Cu 61%, As 23%"}, {"frequency_cm-1": 153, "symmetry": "A (∥ c)", "relative_intensity": 0, "raman_active": true, "kinetic_energy": "As 54%, Cu 26%"}, {"frequency_cm-1": 154, "symmetry": "E (⊥ c)", "relative_intensity": 0, "raman_active": true, "kinetic_energy": "Cu 58%, As 23%"}, {"frequency_cm-1": 155, "symmetry": "A (∥ c)", "relative_intensity": 0, "raman_active": true, "kinetic_energy": "As 40%, Cu 40%"}, {"frequency_cm-1": 157, "symmetry": "E (⊥ c)", "relative_intensity": 0, "raman_active": true, "kinetic_energy": "Cu 45%, As 26%, Zn 18%"}, {"frequency_cm-1": 159, "symmetry": "A (∥ c)", "relative_intensity": 0, "raman_active": true, "kinetic_energy": "Cu 50%, As 31%"}, {"frequency_cm-1": 164, "symmetry": "E (⊥ c)", "relative_intensity": 4, "raman_active": true, "kinetic_energy": "Zn 44%, As 28%, Cu 18%"}, {"frequency_cm-1": 247, "symmetry": "A (∥ c)", "relative_intensity": 11, "raman_active": true, "kinetic_energy": "S 78%, Cu 19%", "motion": "stretches Cu–S"}, {"frequency_cm-1": 253, "symmetry": "E (⊥ c)", "relative_intensity": 100, "raman_active": true, "kinetic_energy": "S 75%", "motion": "stretches Cu–S"}, {"frequency_cm-1": 261, "symmetry": "A (∥ c)", "relative_intensity": 15, "raman_active": true, "kinetic_energy": "S 85%"}, {"frequency_cm-1": 263, "symmetry": "E (⊥ c)", "relative_intensity": 4, "raman_active": true, "kinetic_energy": "S 85%", "motion": "stretches Cu–S"}, {"frequency_cm-1": 269, "symmetry": "A (∥ c)", "relative_intensity": 10, "raman_active": true, "kinetic_energy": "S 84%", "motion": "stretches Cu–S"}, {"frequency_cm-1": 270, "symmetry": "E (⊥ c)", "relative_intensity": 28, "raman_active": true, "kinetic_energy": "S 85%", "motion": "stretches Cu–S and As–S"}, {"frequency_cm-1": 276, "symmetry": "A (∥ c)", "relative_intensity": 5, "raman_active": true, "kinetic_energy": "S 77%", "motion": "stretches Cu–S"}, {"frequency_cm-1": 278, "symmetry": "E (⊥ c)", "relative_intensity": 10, "raman_active": true, "kinetic_energy": "S 86%", "motion": "stretches Cu–S"}, {"frequency_cm-1": 283, "symmetry": "E (⊥ c)", "relative_intensity": 13, "raman_active": true, "kinetic_energy": "S 86%"}, {"frequency_cm-1": 290, "symmetry": "E (⊥ c)", "relative_intensity": 0, "raman_active": true, "kinetic_energy": "S 82%", "motion": "stretches Cu–S"}, {"frequency_cm-1": 291, "symmetry": "A (∥ c)", "relative_intensity": 3, "raman_active": true, "kinetic_energy": "S 82%", "motion": "stretches As–S and Cu–S"}, {"frequency_cm-1": 293, "symmetry": "A (∥ c)", "relative_intensity": 7, "raman_active": true, "kinetic_energy": "S 81%"}, {"frequency_cm-1": 294, "symmetry": "E (⊥ c)", "relative_intensity": 2, "raman_active": true, "kinetic_energy": "S 88%", "motion": "stretches Cu–S"}, {"frequency_cm-1": 298, "symmetry": "A (∥ c)", "relative_intensity": 0, "raman_active": true, "kinetic_energy": "S 88%"}, {"frequency_cm-1": 307, "symmetry": "E (⊥ c)", "relative_intensity": 1, "raman_active": true, "kinetic_energy": "S 85%"}, {"frequency_cm-1": 310, "symmetry": "A (∥ c)", "relative_intensity": 12, "raman_active": true, "kinetic_energy": "S 87%", "motion": "stretches Cu–S and As–S"}, {"frequency_cm-1": 315, "symmetry": "E (⊥ c)", "relative_intensity": 33, "raman_active": true, "kinetic_energy": "S 88%"}, {"frequency_cm-1": 317, "symmetry": "A (∥ c)", "relative_intensity": 7, "raman_active": true, "kinetic_energy": "S 88%", "motion": "stretches Cu–S"}, {"frequency_cm-1": 330, "symmetry": "A (∥ c)", "relative_intensity": 17, "raman_active": true, "kinetic_energy": "S 83%"}, {"frequency_cm-1": 332, "symmetry": "E (⊥ c)", "relative_intensity": 7, "raman_active": true, "kinetic_energy": "S 84%", "motion": "stretches As–S and Cu–S"}, {"frequency_cm-1": 336, "symmetry": "E (⊥ c)", "relative_intensity": 1, "raman_active": true, "kinetic_energy": "S 84%"}, {"frequency_cm-1": 349, "symmetry": "A (∥ c)", "relative_intensity": 9, "raman_active": true, "kinetic_energy": "S 82%, As 17%", "motion": "stretches As–S"}, {"frequency_cm-1": 368, "symmetry": "E (⊥ c)", "relative_intensity": 1, "raman_active": true, "kinetic_energy": "S 79%, As 20%", "motion": "stretches As–S"}, {"frequency_cm-1": 381, "symmetry": "A (∥ c)", "relative_intensity": 6, "raman_active": true, "kinetic_energy": "S 81%, As 18%", "motion": "stretches As–S"}]}, "structure": {"cell": {"a": 13.43, "c": 9.141}, "sites": [["Cu", "9b", 0.037, 0.592, 0], ["Cu", "9b", 0.0526, 0.1674, 0.6776], ["Zn", "9b", 0.1067, 0.3584, 0.9963], ["As", "3a", 0, 0, 0.3121], ["As", "9b", 0.1629, 0.1168, 0.9969], ["S", "9b", 0.0311, 0.5977, 0.7501], ["S", "9b", 0.0453, 0.1694, 0.4274], ["S", "9b", 0.1052, 0.3551, 0.7393], ["S", "9b", 0.1921, 0.1317, 0.7541]], "relaxed_in": "r²SCAN", "starting_structure": "a calculated one from the Materials Cloud three-dimensional crystals database, as copied in the data set Massive Atomic Diversity"}, "ground_state": {"method": "r²SCAN", "program": "dft", "energy_above_hull_meV_per_atom": 32, "magnetic_order": "none"}, "notes_on_the_results": {"notes": ["The Born charges, as means over directions and each element's atoms, are 0.60 for Cu, 2.16 for Zn, 2.05 for As and −1.52 for S. A line's dipole needn't follow from the mean Born charges, since their principal values run from 0.72 to 3.12 for As and from −2.99 to −0.47 for S."]}, "run_times": {"this_property": ["r²SCAN DFPT Γ-point phonons, permittivity and Born charges with their ground state (25 atoms, 4×4×4 k-mesh, further k-points of its own for the field's response): 6.5 min on 16 vCPUs (AMD EPYC)."]}}